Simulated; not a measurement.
{"formula": "MnFeRuAl", "space_group": "F-43m", "property": "magnetic ground state among collinear orders", "method": {"name": "r²SCAN", "program": "dft", "known_error": "On metals of V to Ni other than oxides and halides in our tests, it told rightly whether a magnet has a net moment or is an antiferromagnet in 82 of 96, made strong magnets' net moments 14% too large on average, and gave moments to 13 of 22 that have no magnetic order. Its competing phases and elements may have used any of our builds. Put on one zero, their energies agreed within 0.13 meV per atom in nine of ten, but about one magnetic run in fifty ended in another state."}, "notes": ["The moments are spins alone, and a site's is that within a sphere whose radius is about 0.4 of its atom's shortest bond.", "r²SCAN puts the magnetic metals Cr, Fe and Co too low in energy beside many of their compounds, so one that has been made can seem unstable, most of all where that element is among its competing phases.", "Plain r²SCAN's moments in the antiferromagnetic metals that we tested were about right where the measured ones are large, but 1 to 2 μB too high where those are about 2 μB or less. Plain r²SCAN also gives moments, small or large, to many metals that have no magnetic order."], "caution": "Some of these results are doubtful; see the notes after them.", "structure": {"cell": {"a": 5.904}, "sites": [["Mn", "4a", 0, 0, 0], ["Fe", "4c", 0.25, 0.25, 0.25], ["Ru", "4d", 0.75, 0.75, 0.75], ["Al", "4b", 0.5, 0.5, 0.5]], "relaxed_in": "r²SCAN", "starting_structure": "a calculated one from the Open Quantum Materials Database"}, "values": {"magnetic_order": "antiferromagnetic", "kind_of_order_is_decided_in_this_method": true, "net_moment_μB_per_formula_unit": 0.0, "site_moments_μB": {"Mn": [3.15, -3.15], "Fe": [2.21, -2.21], "Ru": [0.06, -0.06], "Al": [0.04, -0.04]}, "list_of_orders": [{"order": "the ground state's order (spins opposed in 1/4 of the Fe–Mn pairs at 2.54 Å, half of the Mn–Mn pairs at 4.15 Å and half of the Fe–Fe pairs at 4.15 Å)", "energy_meV_per_magnetic_atom": -76}, {"order": "spins opposed in 3/4 of the Fe–Mn pairs at 2.54 Å, half of the Mn–Mn pairs at 4.15 Å and half of the Fe–Fe pairs at 4.15 Å", "energy_meV_per_magnetic_atom": -28}, {"order": "spins opposed in half of the Fe–Mn pairs at 2.54 Å, 2/3 of the Mn–Mn pairs at 4.15 Å and 2/3 of the Fe–Fe pairs at 4.15 Å", "energy_meV_per_magnetic_atom": -26}, {"order": "Fe opposed to Mn (spins opposed in all of the Fe–Mn pairs at 2.54 Å, none of the Mn–Mn pairs at 4.15 Å and none of the Fe–Fe pairs at 4.15 Å) (1.6 μB on Fe)", "energy_meV_per_magnetic_atom": 0}]}, "ground_state": {"method": "r²SCAN", "program": "dft", "energy_above_hull_meV_per_atom": 136}, "notes_on_the_results": {"notes": ["By their coarse meshes of k-points, the list's energies can be several meV off.", "Spins are opposed in 1/4 of the Fe–Mn pairs at 2.56 Å.", "This is the lowest state found from 13 collinear starts. The list's distances and energies, per Mn or Fe atom, are from rougher runs with fewer k-points, on the structure relaxed from parallel spins. With the two compared states relaxed and with the full k-points, this state lies 92 meV per Mn or Fe atom below the state that parallel spins led to. Some spins of a parallel start turned over by themselves, so there is no relaxed parallel state to compare with. The list leaves out further states, from −12.7 up.", "In its magnetic order, a distortion strains the crystal by up to 1.6% and shifts atoms by up to 0.03 Å, which is averaged out in the structure that is given."]}}